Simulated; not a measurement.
{"formula": "SrGa2I8", "space_group": "C2/m", "property": "Bader charges", "method": {"name": "r²SCAN+rVV10, with Bader's analysis of the density", "program": "our DFT code", "known_error": "In our tests on over 100 crystals, our DFT code's and VASP's mean charges of an element differed by 0.01 e in the median, and by about 0.3 e at most, in perchlorates, where our DFT code's match a calculation with all the electrons."}, "notes": ["Sites are numbered by element in the order of the structure's list, and are given only where an element's atoms differ by 0.05 e or more.", "A Bader charge is not an oxidation state: in a salt it's usually smaller, and in an alloy it also counts how the atoms share the space.", "Our own script averages the atoms' charges, and gives any maximum of the density on a bond between two like atoms of a non-metal or metalloid to those atoms.", "The values leave out spin–orbit coupling.", "The remaining notes are on the crystal's structure and ground state.", "The gap of a halide in r²SCAN+rVV10 is typically 25 to 35% too narrow, by our tests.", "With spin–orbit coupling a gap in r²SCAN+rVV10 is usually too narrow, so it needn't be nearer the real one than the gap without."], "caution": "The crystal's structure or ground state is in some doubt; see the notes after the results.", "structure": {"cell": {"a": 14.145, "b": 9.917, "c": 7.195, "beta": 99.68}, "sites": [["Sr", "2a", 0, 0, 0], ["Ga", "4i", 0.2009, 0, 0.6623], ["I", "4i", 0.198, 0, 0.3026], ["I", "4i", 0.3761, 0, 0.8089], ["I", "8j", 0.1093, 0.2086, 0.7539]], "relaxed_in": "r²SCAN+rVV10", "starting_structure": "a calculated one from the Open Quantum Materials Database"}, "values": {"mean_charges_e": {"Sr": 1.55, "Ga": 1.05, "I": -0.46}, "charges_of_unlike_sites_e": {"I1": -0.49, "I2": -0.4, "I3": -0.47}, "mean_basin_volumes_Å3": {"Sr": 20.7, "Ga": 15.4, "I": 54.2}}, "ground_state": {"method": "r²SCAN+rVV10", "program": "our DFT code", "energy_above_hull_meV_per_atom": 24, "magnetic_order": "none"}, "notes_on_the_results": {"notes": ["The basins leave out 3% of the cell, where the density is under 0.001 electrons per bohr³.", "The remaining notes are on the crystal's structure and ground state.", "The crystal lies 24 meV per atom above another structure of this formula, one built by analogy with a form of SrAl₂Cl₈, in space group P2/c."]}, "run_times": {"this_property": ["Our DFT code, r²SCAN+rVV10 single point with Bader charges (11 atoms, 90 k-points): 31 s on 16 vCPUs (Intel Xeon)."]}}